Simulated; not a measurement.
{"formula": "Ba5Si8O21", "space_group": "C2/c", "property": "phonon spectrum", "method": {"name": "harmonic phonons by finite displacements in r²SCAN", "program": "Our DFT code for the forces and phonopy 4.13 for the interpolation, with our own scripts for the force constants and sums", "known_error": "In our tests of r²SCAN, 11 of 136 crystals with a measured structure had an imaginary mode, and in 7 crystals whose lowest mode was at 20i to 73i cm⁻¹, VASP's lay within 9 cm⁻¹ of it."}, "notes": ["The force constants are from frozen waves at 6 distinct wavevectors, on a superlattice that is at least 9 Å across.", "The LO–TO splitting is from Born charges and ε∞ found by perturbation theory in our DFT code with r²SCAN.", "The optical frequencies at Γ are without the shift of the longitudinal modes.", "The zone's boundary is listed only where a wave doubles the cell.", "The dispersion's lines are in the reciprocal axes of the conventional cell, and run from Γ up to the wave that doubles the primitive cell. A point with * is interpolated, which is least sure for the lowest branches, and can make a real mode imaginary. At ζ = 0 the longitudinal modes have their shift for that direction. On a superlattice under 10 Å across, a low mode with * can be off by half or more, as one was in our test of HfVGe. Only the lowest and the highest modes are listed, and … stands for the rest.", "A negative frequency is an imaginary one.", "Wavevectors q are in the reciprocal axes of the conventional cell.", "The remaining notes are on the crystal's structure and ground state.", "The gap in r²SCAN is typically 20 to 30% too narrow, by our tests."], "caution": "Some of these results are doubtful; see the notes after them.", "structure": {"cell": {"a": 32.902, "b": 4.706, "c": 13.919, "beta": 98.02}, "sites": [["Ba", "4a", 0, 0, 0], ["Ba", "8f", 0.1119, 0.4835, 0.4445], ["Ba", "8f", 0.2181, 0.02, 0.8836], ["Si", "8f", 0.0494, 0.0774, 0.777], ["Si", "8f", 0.0714, 0.4271, 0.1608], ["Si", "8f", 0.1651, 0.4393, 0.209], ["Si", "8f", 0.193, 0.0592, 0.6012], ["O", "4e", 0, 0.9452, 0.25], ["O", "8f", 0.0435, 0.5032, 0.0624], ["O", "8f", 0.0627, 0.4083, 0.7598], ["O", "8f", 0.0649, 0.0086, 0.3859], ["O", "8f", 0.0676, 0.0921, 0.1896], ["O", "8f", 0.1194, 0.4802, 0.1466], ["O", "8f", 0.1599, -0.0234, 0.0062], ["O", "8f", 0.1677, 0.5139, 0.3204], ["O", "8f", 0.18, 0.1109, 0.1971], ["O", "8f", 0.1957, 0.3882, 0.6458], ["O", "8f", 0.2388, -0.0089, 0.581]], "relaxed_in": "r²SCAN", "starting_structure": "a measured one from the Crystallography Open Database"}, "values": {"has_imaginary_modes": true, "most_imaginary_frequency_cm-1": -58, "most_imaginary_at": "Γ", "highest_frequency_cm-1": 1201, "optical_frequencies_at_gamma_cm-1": [-58, -39, 38, 48, 49, 50, 53, 58, 58, 62, 63, 66, 66, 67, 67, 73, 74, 79, 80, 80, 81, 84, 88, 91, 91, 94, 94, 95, 95, 98, 100, 100, 103, 105, 106, 109, 111, 111, 115, 115, 120, 123, 124, 125, 128, 132, 134, 141, 145, 147, 156, 157, 158, 163, 168, 178, 181, 190, 191, 194, 195, 202, 203, 204, 207, 212, 213, 217, 218, 229, 234, 238, 241, 249, 251, 251, 262, 264, 265, 273, 277, 280, 288, 294, 298, 298, 306, 307, 309, 311, 319, 319, 320, 324, 334, 351, 352, 358, 361, 373, 373, 377, 377, 378, 383, 385, 394, 402, 402, 418, 426, 431, 439, 451, 452, 452, 454, 464, 465, 468, 469, 472, 473, 476, 480, 496, 499, 503, 504, 513, 514, 515, 522, 529, 530, 533, 536, 537, 539, 572, 576, 611, 617, 625, 628, 701, 703, 730, 732, 737, 738, 748, 750, 753, 756, 767, 770, 776, 777, 926, 929, 932, 940, 940, 941, 942, 945, 974, 976, 977, 978, 979, 987, 997, 1005, 1005, 1007, 1009, 1010, 1011, 1017, 1019, 1029, 1037, 1041, 1048, 1053, 1055, 1057, 1066, 1068, 1068, 1076, 1078, 1082, 1094, 1099, 1115, 1128, 1177, 1188], "highest_longitudinal_frequency_at_gamma_cm-1": 1201, "frequencies_at_zone_boundary_cm-1": {"q = (1, 0, 0)": [-57, -42, 26, 27, 28, 29, 49, 50, 54, 56, 57, 58, 60, 62, 64, 66, 67, 67, 70, 73, 75, 75, 77, 78, 84, 84, 86, 88, 90, 94, 96, 100, 100, 103, 103, 105, 105, 108, 111, 111, 113, 114, 119, 123, 123, 126, 128, 129, 139, 143, 144, 146, 151, 154, 155, 157, 160, 169, 180, 190, 190, 191, 195, 197, 199, 207, 210, 211, 211, 212, 216, 218, 228, 232, 237, 239, 250, 253, 253, 264, 264, 270, 273, 276, 278, 284, 297, 298, 301, 306, 307, 310, 312, 318, 318, 321, 324, 332, 352, 353, 358, 360, 374, 375, 376, 380, 380, 380, 383, 392, 403, 404, 421, 429, 429, 443, 451, 454, 457, 458, 459, 460, 471, 471, 472, 477, 478, 479, 497, 499, 503, 513, 514, 515, 521, 522, 529, 532, 533, 535, 539, 541, 574, 583, 609, 611, 626, 634, 700, 703, 732, 733, 740, 741, 745, 748, 752, 757, 767, 770, 776, 777, 926, 929, 931, 940, 941, 941, 942, 946, 976, 976, 977, 978, 987, 989, 997, 1005, 1008, 1009, 1010, 1010, 1012, 1017, 1026, 1035, 1042, 1044, 1049, 1057, 1057, 1066, 1070, 1072, 1072, 1072, 1081, 1086, 1091, 1100, 1125, 1126, 1185, 1192], "q = (1/2, 1/2, 0)": [-57, -43, 48, 56, 59, 61, 64, 65, 67, 67, 70, 71, 75, 76, 78, 79, 81, 85, 86, 87, 88, 88, 88, 90, 90, 91, 93, 98, 98, 100, 101, 104, 105, 108, 108, 110, 111, 111, 120, 121, 121, 122, 128, 130, 131, 134, 136, 143, 150, 153, 154, 154, 160, 164, 168, 169, 173, 176, 178, 183, 186, 189, 199, 203, 206, 207, 220, 224, 239, 240, 245, 251, 251, 255, 261, 264, 266, 271, 278, 280, 280, 283, 286, 294, 294, 298, 302, 304, 305, 309, 310, 311, 331, 337, 347, 347, 349, 351, 362, 365, 366, 369, 375, 377, 382, 387, 391, 393, 395, 399, 403, 404, 410, 412, 418, 418, 420, 423, 428, 428, 440, 444, 445, 452, 453, 454, 458, 459, 461, 462, 464, 465, 475, 479, 485, 486, 502, 504, 505, 507, 594, 600, 621, 622, 630, 630, 702, 703, 704, 705, 712, 712, 714, 715, 718, 720, 778, 778, 786, 790, 791, 795, 942, 942, 950, 950, 972, 973, 973, 973, 995, 995, 996, 996, 1002, 1003, 1016, 1016, 1020, 1020, 1022, 1025, 1028, 1030, 1031, 1032, 1033, 1034, 1039, 1040, 1043, 1044, 1044, 1046, 1047, 1048, 1061, 1063, 1074, 1080, 1081, 1085, 1155, 1155], "q = (1/2, 1/2, 1/2)": [-50, -50, 52, 54, 58, 60, 65, 65, 67, 68, 71, 73, 74, 78, 78, 80, 81, 82, 84, 84, 87, 90, 90, 91, 92, 93, 96, 96, 99, 99, 100, 103, 105, 108, 109, 112, 114, 117, 118, 121, 122, 125, 128, 128, 131, 132, 136, 141, 147, 151, 154, 159, 162, 163, 163, 166, 175, 176, 178, 179, 184, 185, 199, 202, 205, 207, 219, 225, 237, 241, 246, 251, 256, 257, 263, 263, 270, 270, 283, 283, 284, 287, 293, 293, 294, 296, 297, 298, 300, 303, 308, 311, 335, 335, 348, 348, 350, 350, 363, 365, 365, 367, 375, 377, 385, 386, 390, 393, 398, 400, 402, 403, 410, 412, 417, 418, 422, 422, 428, 428, 441, 441, 449, 450, 455, 455, 458, 458, 461, 462, 463, 464, 477, 477, 485, 486, 502, 503, 506, 507, 597, 597, 625, 625, 626, 626, 703, 703, 704, 704, 712, 712, 715, 715, 719, 719, 778, 778, 788, 789, 793, 793, 943, 943, 949, 949, 973, 973, 973, 973, 995, 995, 996, 996, 1002, 1002, 1017, 1018, 1019, 1019, 1024, 1024, 1027, 1028, 1031, 1031, 1034, 1035, 1039, 1039, 1043, 1044, 1046, 1046, 1046, 1046, 1062, 1062, 1076, 1076, 1084, 1084, 1155, 1155], "q = (1, 0, 1/2)": [-49, -49, 36, 36, 40, 40, 43, 43, 47, 47, 58, 58, 64, 64, 68, 68, 70, 70, 74, 74, 76, 76, 79, 79, 84, 84, 87, 87, 92, 92, 95, 95, 97, 97, 99, 99, 105, 105, 107, 107, 114, 114, 118, 118, 122, 122, 132, 132, 136, 136, 146, 146, 153, 153, 159, 159, 170, 170, 187, 187, 191, 191, 198, 198, 201, 201, 207, 207, 212, 212, 219, 219, 230, 230, 239, 239, 251, 251, 260, 260, 268, 268, 273, 273, 281, 281, 298, 298, 302, 302, 309, 309, 315, 315, 319, 319, 327, 327, 353, 353, 358, 358, 374, 374, 377, 377, 379, 379, 389, 389, 404, 404, 427, 427, 432, 432, 452, 452, 457, 457, 459, 459, 470, 470, 474, 474, 481, 481, 498, 498, 507, 507, 513, 513, 520, 520, 530, 530, 533, 533, 542, 542, 577, 577, 609, 609, 630, 630, 701, 701, 732, 732, 739, 739, 747, 747, 756, 756, 774, 774, 775, 775, 929, 929, 940, 940, 940, 940, 943, 943, 976, 976, 977, 977, 985, 985, 1002, 1002, 1004, 1004, 1012, 1012, 1019, 1019, 1020, 1020, 1041, 1041, 1053, 1053, 1057, 1057, 1068, 1068, 1073, 1073, 1083, 1083, 1114, 1114, 1127, 1127, 1185, 1185], "q = (0, 0, 1/2)": [-48, -48, 33, 33, 36, 36, 50, 50, 53, 53, 56, 56, 62, 62, 64, 64, 68, 68, 75, 75, 76, 76, 79, 79, 85, 85, 89, 89, 90, 90, 95, 95, 98, 98, 100, 100, 104, 104, 108, 108, 111, 111, 119, 119, 121, 121, 131, 131, 137, 137, 149, 149, 150, 150, 164, 164, 168, 168, 179, 179, 187, 187, 198, 198, 207, 207, 209, 209, 211, 211, 222, 222, 232, 232, 239, 239, 251, 251, 258, 258, 268, 268, 273, 273, 284, 284, 296, 296, 304, 304, 307, 307, 314, 314, 321, 321, 328, 328, 351, 351, 360, 360, 375, 375, 377, 377, 381, 381, 387, 387, 403, 403, 423, 423, 435, 435, 452, 452, 453, 453, 466, 466, 467, 467, 472, 472, 481, 481, 497, 497, 504, 504, 513, 513, 521, 521, 530, 530, 536, 536, 537, 537, 574, 574, 615, 615, 626, 626, 702, 702, 731, 731, 737, 737, 752, 752, 755, 755, 774, 774, 776, 776, 930, 930, 939, 939, 941, 941, 944, 944, 975, 975, 978, 978, 984, 984, 1004, 1004, 1005, 1005, 1010, 1010, 1014, 1014, 1023, 1023, 1041, 1041, 1050, 1050, 1058, 1058, 1064, 1064, 1076, 1076, 1091, 1091, 1103, 1103, 1132, 1132, 1190, 1190]}, "dispersion_cm-1": {"(ζ, 0, 0)": {"ζ = 0": [-58, -39, 0, 0, 0, 38, 48, 50, 50, 53, 57, 58, 62, 63, 66, 66, 67, 67, "…", 1099, 1115, 1128, 1188, 1192], "ζ = 1/2*": [-57, -41, 15, 15, 25, 35, 41, 52, 54, 55, 59, 60, 61, 62, 64, "…", 1099, 1120, 1127, 1187, 1192], "ζ = 1": [-57, -42, 26, 27, 28, 29, 49, 49, 54, 56, 57, 58, 60, 62, 64, "…", 1100, 1125, 1126, 1185, 1192]}, "(0, ζ, 0)": {"ζ = 0": [-58, -39, 0, 0, 0, 39, 48, 49, 50, 53, 58, 58, 62, 63, 66, 67, 67, 67, "…", 1099, 1115, 1128, 1177, 1188], "ζ = 1/2*": [-57, -43, 48, 56, 59, 60, 64, 65, 66, 68, 71, 72, 75, 76, 76, "…", 1080, 1081, 1085, 1155, 1155], "ζ = 1": [-57, -42, 26, 27, 28, 29, 49, 49, 54, 56, 57, 58, 60, 62, 64, "…", 1100, 1125, 1126, 1185, 1192]}, "(0, 0, ζ)": {"ζ = 0": [-57, -39, 0, 0, 0, 38, 48, 49, 50, 53, 57, 58, 62, 63, 66, 66, 67, 67, "…", 1115, 1128, 1133, 1188, 1192], "ζ = 1/4*": [-54, -42, 18, 18, 32, 42, 45, 49, 51, 53, 54, 58, 58, 60, 66, "…", 1111, 1129, 1132, 1189, 1192], "ζ = 1/2": [-48, -48, 33, 33, 36, 36, 50, 50, 53, 53, 56, 56, 62, 62, 64, 64, 68, 68, 75, 75, 76, 76, 79, 79, 85, 85, 89, 89, 90, 90, "…", 1076, 1076, 1091, 1091, 1103, 1103, 1132, 1132, 1190, 1190]}}, "density_of_states": {"bin_width_cm-1": 100, "percent_of_modes": [14, 16, 12, 11, 11, 5, 3, 6, 0, 6, 13, 2], "percent_imaginary": 1.0}, "mean_frequency_cm-1": null, "zero_point_energy_meV_per_atom": null, "vibrational_entropy_J_per_K_mol_atoms": null, "isochoric_heat_capacity_J_per_K_mol_atoms": null}, "ground_state": {"method": "r²SCAN", "program": "our DFT code", "energy_above_hull_meV_per_atom": 4, "magnetic_order": "none"}, "notes_on_the_results": {"notes": ["There are imaginary modes at 6 of the 6 wavevectors that were calculated. The lowest calculated mode is 58i cm⁻¹ at Γ. It has 75% of its kinetic energy on O and 19% on Ba. O moves furthest. So the crystal would distort at 0 K, unless zero-point motion prevents it. Heat can make such a structure stable, which harmonic phonons can't show.", "The sums over the modes don't count as values, since they need every mode to be real. With every imaginary mode, which is 1.0% of all, taken as a real one of the same size, the sums over the zone give a mean frequency of 456 cm⁻¹, a zero-point energy of 84.9 meV per atom, and at 298 K an entropy of 19.9 and a heat capacity of 16.8 J/(K·mol of atoms). The lowest gap in the spectrum runs from 799 to 926 cm⁻¹."]}, "run_times": {"this_property": ["Our DFT code, r²SCAN single point, 470 runs: from 30 s (68 atoms, 24 k-points) to 2.6 min (136 atoms, 12 k-points) on 16 vCPUs, summing to 10 h.", "Our DFT code, r²SCAN DFPT permittivity and Born charges with their ground state (68 atoms, 10 k-points, further k-points of its own for the field's response): 94 s on 16 vCPUs (AMD EPYC).", "phonopy, phonon spectrum and thermal properties from given force constants (68 atoms): 99 s on 4 vCPUs (Intel Xeon).", "phonopy, phonon density of states from given force constants (68 atoms): 10 s on 4 vCPUs (Intel Xeon).", "phonopy, phonon dispersion from given force constants (68 atoms): 5 s on 4 vCPUs (Intel Xeon).", "Together these used 163 vCPU-hours."]}}